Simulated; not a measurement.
{"formula": "PbAc2MgO6", "space_group": "P2_1/c", "property": "effective masses", "method": {"name": "r²SCAN without spin–orbit coupling or phonons, as the bare bands' conductivity masses, averaged over each edge's carriers at 300 K", "program": "The DFT code and BoltzTraP2 26.3.1", "known_error": "In our tests against HSE06 with spin–orbit coupling, r²SCAN's mean masses were 8% off for the electrons of 12 semiconductors and 13% off for the holes of nine, which were mostly too light."}, "notes": ["A carrier's mass is the harmonic mean over directions.", "The distance to the next band is the least at one k-point, among the states within 0.1 eV of the edge.", "Coordinates of k are in the reciprocal axes of the conventional cell.", "The remaining notes are on the crystal's structure and ground state.", "The gap in r²SCAN is typically 20 to 30% too narrow, by our tests."], "structure": {"cell": {"a": 5.84, "b": 5.911, "c": 10.118, "beta": 125.03}, "sites": [["Pb", "2a", 0, 0, 0], ["Mg", "2d", 0.5, 0, 0.5], ["Ac", "4e", 0.2599, 0.0392, 0.7506], ["O", "4e", 0.1691, 0.0252, 0.2547], ["O", "4e", 0.2606, 0.7067, 0.0461], ["O", "4e", 0.3406, 0.2144, 0.0466]], "relaxed_in": "r²SCAN", "starting_structure": "a calculated one from the Alexandria database"}, "values": {"electron_mass_mₑ": 0.55, "electron_masses_by_direction_mₑ": {"along b": 0.47, "at 4° from the normal to the ab plane": 0.59, "at 4° from a": 0.62}, "electron_density_of_states_mass_mₑ": 0.53, "effective_density_of_conduction_states_at_300_K_per_cm3": 9.8e+18, "conduction_bottom_at": "Γ", "distance_to_the_next_conduction_band_eV": 1.02, "hole_mass_mₑ": 1.5, "hole_masses_by_direction_mₑ": {"along b": 1.2, "at 21° from [101]": 1.3, "at 14° from [10−1]": 2.4}, "hole_density_of_states_mass_mₑ": 1.4, "effective_density_of_valence_states_at_300_K_per_cm3": 4.2e+19, "valence_top_at": "zone-boundary point k = (0.5, 0, 0)", "distance_to_the_next_valence_band_eV": 0.1}, "ground_state": {"method": "r²SCAN", "program": "dft", "energy_above_hull_meV_per_atom": 0, "magnetic_order": "none"}, "run_times": {"this_property": ["r²SCAN single point with band energies, 5 runs (20 atoms, 36 k-points): from 18 s (bands at 63 k-points) to 78 s (bands at 320 k-points) on 16 vCPUs, summing to 4.0 min.", "r²SCAN single point with band energies (20 atoms, 36 k-points, bands at 5 k-points): 27 s on 4 vCPUs (Intel Xeon).", "BoltzTraP2, band interpolation and Boltzmann transport (20 atoms, 7 bands, 574 irreducible k-points): 23 s on 4 vCPUs (AMD EPYC).", "Together these used 67 vCPU-minutes."]}}